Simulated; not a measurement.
{"material": "amorphous SiO₂/largely crystalline HfO₂ with an oxide layer of 50% Sc and 50% Te", "family": "dipole layers between amorphous silica and largely crystalline hafnia", "design": {"dopant": "Sc", "codopant": "Te", "share": 50}, "added_cations_1e14_per_cm2": {"Sc": 3.63, "Te": 3.63}, "method": "Learned potentials made this structure. NEP89 quenched the two films, and PET-MAD relaxed them, and then, with every mass set to 25 u, melted the middle of the stack at 5000 K, held it at 3200 K for 4.5 ps, cooled it to 1400 K in 9 ps and then to 100 K, and relaxed it. r²SCAN at 500 eV (PAW, Γ point, dipole correction) then relaxed it for up to 12 steps, towards 0.12 eV/Å. Atoms tagged 0 stayed where the potentials put them, and those tagged 2 moved as one body. The undoped stacks' and crystalline oxides' values were calculated beforehand in the DFT code, with the same PAW files. A threshold shift is the vacuum step of a blank, which is the same stack with a layer of HfO₂, less this stack's.", "check_against_measurements": "This method missed its check: for six elements, differences between mean shifts were 0.32 V off, where 0.25 was allowed and predicting no change gives 0.44. That supports a large change's direction, and not its size. The other quantities are unchecked. Measured with Sc alone, in other stacks: −0.05 V for a whole film of its oxide, with fixed charge taken out (Adachi et al., ECS Transactions 11(4), 157, 2007). No measured shift was compared for Te.", "limits": "There is no silicon channel, gate metal or fixed charge, and the layer was put at the interface by hand. The potentials have no explicit long-range electrostatics. PET-MAD's energies favour large dipoles more than r²SCAN's do, so it probably exaggerates differences between layers. The slab's free faces can set its gap. The melt's height is fixed by an assumed volume for each oxide, which the added thickness mostly repeats.", "note": "This is one small glass. Its step scatters from glass to glass by 0.6 to 1.2 V, depending on the layer, so only the mean of many is a prediction. A state's shares are as the DFT code divides it among the atoms, and another division would give other shares.", "zero_of_the_shifts": "The blank only adds HfO₂ to HfO₂, which should shift nothing, yet its vacuum step lies 0.26 ± 0.05 V from that of the stack with no layer, for an unknown cause. So the zero of these shifts is unsure by about that much, and those from the blank were mostly more negative than the measured ones.", "threshold_shift_of_all_cells_V": {"mean": -0.511, "standard_error": 0.065, "cells": 126, "mean_from_the_stack_with_no_layer": -0.248}, "r2SCAN": {"vacuum_step_hafnia_less_silica_eV": -1.502, "slab_gap_eV": 3.783, "highest_filled_state_shares": {"O": 0.86, "Si": 0.0, "Hf": 0.03, "Te": 0.1, "Sc": 0.0}, "lowest_empty_state_shares": {"O": 0.43, "Si": 0.06, "Hf": 0.01, "Te": 0.49, "Sc": 0.01}, "threshold_shift_V": 0.164, "largest_force_left_eV_per_angstrom": 0.108, "dopants": {"Sc": {"effective_coordination_number": 4.36, "oxygen_bond_angstrom": 2.041, "share_of_its_oxygens_on_Si": 0.4, "share_of_its_oxygens_on_Hf": 0.53}, "Te": {"effective_coordination_number": 3.65, "oxygen_bond_angstrom": 1.973, "share_of_its_oxygens_on_Si": 0.47, "share_of_its_oxygens_on_Hf": 0.47}}, "Si_O_Si_bridges": 41, "oxygens_on_one_Si": 14, "O_O_bonds": 0}, "structure_from_the_learned_potentials": {"cell_angstrom": [10.5, 10.5, 30.0], "elements": "O Si O O O O Si O O O Si O O O Si O O Si O Si O Si O O O Si O Si Si O Si Si O O O O Si O O O O O Si O O O O O Si Si Si Si O O O O O O O O Si O O Si Si Si O O Si O Si O Hf O O O Hf Hf Hf O O O Hf Hf O O O Hf Hf O O Hf O O O O Hf O O Hf Hf Hf O O O O O O Hf O Hf O O O O O Hf O Hf Hf O Hf O Hf O O O O O O Hf O Hf O O O O O Hf Hf O O O O Te O Sc Sc O O O O Sc Te O O O O O O O O Sc Te Te O", "tags": "1010111101100101101110101000101111011100001000010010101001000001011011002222222111221221121211111221122211222111212121212121212122112212121112111111111111111111111111", "positions_angstrom": [[10.251, 2.479, 13.96], [9.276, 6.598, 9.081], [4.014, 6.953, 11.716], [2.996, 5.014, 5.364], [9.457, 1.062, 10.392], [8.997, 6.94, 12.942], [0.836, 1.919, 12.89], [0.322, 0.396, 12.544], [1.563, 6.036, 7.095], [8.474, 6.43, 10.444], [10.353, 10.394, 11.067], [9.256, 2.443, 7.649], [2.486, 1.594, 9.088], [7.144, 0.858, 11.627], [8.118, 1.306, 7.538], [9.344, 9.095, 11.299], [3.926, 4.693, 12.996], [5.619, 5.34, 8.635], [3.23, 0.494, 11.556], [2.665, 0.278, 10.085], [3.821, 6.068, 15.427], [3.418, 9.474, 7.618], [2.226, 1.972, 13.671], [8.483, 7.932, 8.563], [5.501, 0.976, 13.796], [4.455, 5.193, 6.067], [5.246, 6.572, 5.705], [1.819, 4.564, 6.431], [6.46, 1.778, 12.824], [4.248, 5.209, 7.725], [5.02, 7.791, 12.706], [0.869, 4.039, 10.588], [2.015, 6.347, 13.364], [0.956, 2.685, 11.462], [0.328, 7.123, 9.027], [7.485, 4.976, 12.269], [8.844, 2.348, 14.761], [2.175, 5.009, 10.942], [0.644, 3.569, 8.936], [4.739, 2.2, 7.781], [10.146, 8.079, 6.653], [4.772, 8.794, 7.042], [8.857, 5.722, 11.822], [6.522, 4.073, 8.116], [7.016, 1.912, 6.504], [3.622, 9.763, 9.221], [6.17, 6.789, 8.163], [5.737, 3.017, 12.021], [5.922, 2.996, 7.025], [5.887, 7.631, 6.789], [7.937, 1.584, 10.39], [8.675, 8.676, 7.137], [4.273, 8.934, 13.505], [8.685, 10.321, 7.186], [1.141, 10.09, 10.168], [0.257, 4.085, 6.328], [2.465, 3.141, 6.953], [10.15, 4.85, 11.395], [2.119, 8.528, 7.471], [7.323, 1.287, 8.952], [10.026, 3.853, 7.782], [3.101, 0.407, 6.885], [5.366, 3.873, 5.765], [2.982, 5.742, 12.183], [0.922, 7.451, 7.534], [6.629, 4.086, 11.189], [7.822, 3.203, 10.508], [9.201, 5.213, 8.182], [2.17, 5.953, 14.962], [5.705, 5.052, 10.245], [3.167, 1.871, 7.633], [7.318, 8.254, 6.299], [9.723, 2.384, 23.106], [8.368, 9.388, 24.567], [3.117, 5.883, 24.577], [8.367, 5.883, 24.568], [9.735, 5.882, 23.1], [7.066, 4.131, 24.206], [9.735, 9.385, 23.098], [6.418, 7.471, 18.112], [1.302, 3.569, 19.636], [1.343, 0.905, 19.46], [1.821, 7.633, 24.207], [7.072, 7.634, 24.198], [4.366, 5.962, 20.979], [8.309, 0.648, 22.616], [5.918, 2.386, 24.635], [0.211, 9.674, 19.415], [2.918, 7.617, 20.597], [3.059, 4.126, 22.626], [1.633, 4.51, 15.286], [1.813, 0.636, 24.214], [9.718, 7.828, 18.98], [9.464, 9.401, 21.002], [9.344, 0.633, 18.945], [1.747, 9.242, 20.639], [6.883, 0.266, 16.349], [0.665, 2.384, 24.636], [5.588, 4.131, 22.822], [3.04, 0.557, 20.476], [8.187, 4.001, 20.511], [4.483, 5.884, 23.104], [0.339, 4.131, 22.823], [5.927, 5.889, 24.626], [5.69, 6.762, 13.838], [3.862, 0.068, 18.679], [3.072, 7.636, 22.622], [5.587, 0.638, 22.822], [4.471, 2.385, 23.113], [9.474, 2.407, 20.927], [7.938, 0.646, 20.384], [2.933, 0.494, 15.598], [5.928, 9.382, 24.628], [1.796, 6.086, 20.401], [5.598, 7.635, 22.81], [4.357, 9.43, 20.931], [7.066, 0.636, 24.205], [4.036, 7.617, 18.907], [4.482, 9.385, 23.106], [8.109, 4.895, 16.969], [3.109, 2.387, 24.595], [8.372, 7.49, 20.497], [8.31, 4.125, 22.618], [5.363, 5.977, 19.133], [0.676, 5.887, 24.631], [3.97, 4.514, 18.845], [3.117, 9.387, 24.578], [3.789, 2.383, 20.899], [0.339, 0.638, 22.823], [3.058, 0.647, 22.627], [2.82, 4.312, 20.496], [5.072, 9.36, 16.773], [1.814, 4.131, 24.213], [8.36, 2.386, 24.586], [9.402, 5.825, 21.037], [0.35, 7.634, 22.813], [6.846, 0.15, 18.344], [8.323, 7.636, 22.613], [5.494, 9.224, 18.98], [0.037, 2.411, 18.765], [7.01, 9.171, 20.39], [0.675, 9.381, 24.629], [6.965, 2.384, 20.352], [6.316, 4.363, 18.059], [0.567, 6.898, 17.635], [7.047, 5.861, 20.23], [3.068, 9.752, 16.977], [6.03, 7.729, 15.984], [6.495, 8.272, 11.976], [9.444, 6.382, 16.78], [9.002, 3.942, 18.62], [0.751, 2.24, 16.998], [3.618, 0.356, 13.525], [5.166, 4.978, 14.533], [1.502, 7.145, 15.868], [6.593, 5.746, 15.894], [7.687, 2.437, 13.628], [8.594, 1.013, 15.628], [8.723, 3.676, 15.664], [1.208, 8.806, 17.77], [7.267, 9.005, 15.325], [3.916, 3.387, 16.367], [2.116, 2.601, 15.667], [8.185, 8.688, 12.807], [5.013, 2.878, 17.81], [6.188, 2.135, 16.472]]}, "structure_after_r2SCAN": {"cell_angstrom": [10.5, 10.5, 30.0], "elements": "O Si O O O O Si O O O Si O O O Si O O Si O Si O Si O O O Si O Si Si O Si Si O O O O Si O O O O O Si O O O O O Si Si Si Si O O O O O O O O Si O O Si Si Si O O Si O Si O Hf O O O Hf Hf Hf O O O Hf Hf O O O Hf Hf O O Hf O O O O Hf O O Hf Hf Hf O O O O O O Hf O Hf O O O O O Hf O Hf Hf O Hf O Hf O O O O O O Hf O Hf O O O O O Hf Hf O O O O Te O Sc Sc O O O O Sc Te O O O O O O O O Sc Te Te O", "tags": "1010111101100101101110101000101111011100001000010010101001000001011011002222222111221221121211111221122211222111212121212121212122112212121112111111111111111111111111", "positions_angstrom": [[10.419, 2.346, 13.981], [9.276, 6.598, 9.081], [4.006, 6.99, 11.542], [2.996, 5.014, 5.364], [9.452, 1.032, 10.417], [8.945, 6.938, 12.94], [0.935, 1.874, 12.791], [0.418, 0.354, 12.475], [1.563, 6.036, 7.095], [8.449, 6.409, 10.426], [10.364, 10.334, 11.031], [9.256, 2.443, 7.649], [2.486, 1.594, 9.088], [7.067, 0.778, 11.546], [8.118, 1.306, 7.538], [9.385, 9.04, 11.262], [3.873, 4.691, 12.778], [5.619, 5.34, 8.635], [3.234, 0.473, 11.516], [2.648, 0.266, 10.056], [3.752, 6.004, 15.245], [3.418, 9.474, 7.618], [2.36, 2.008, 13.5], [8.483, 7.932, 8.563], [5.674, 0.873, 13.86], [4.455, 5.193, 6.067], [5.246, 6.572, 5.705], [1.819, 4.564, 6.431], [6.538, 1.711, 12.792], [4.248, 5.209, 7.725], [5.037, 7.769, 12.558], [0.842, 4.062, 10.556], [1.995, 6.376, 13.184], [0.954, 2.703, 11.41], [0.328, 7.123, 9.027], [7.469, 4.952, 12.258], [8.934, 2.219, 14.637], [2.14, 5.057, 10.787], [0.644, 3.569, 8.936], [4.739, 2.2, 7.781], [10.146, 8.079, 6.653], [4.772, 8.794, 7.042], [8.83, 5.724, 11.817], [6.522, 4.073, 8.116], [7.016, 1.912, 6.504], [3.622, 9.763, 9.221], [6.17, 6.789, 8.163], [5.751, 2.968, 12.08], [5.922, 2.996, 7.025], [5.887, 7.631, 6.789], [7.935, 1.545, 10.388], [8.675, 8.676, 7.137], [4.313, 8.905, 13.398], [8.685, 10.321, 7.186], [1.14, 10.073, 10.098], [0.257, 4.085, 6.328], [2.465, 3.141, 6.953], [10.136, 4.855, 11.398], [2.119, 8.528, 7.471], [7.323, 1.287, 8.952], [10.026, 3.853, 7.782], [3.101, 0.407, 6.885], [5.366, 3.873, 5.765], [2.962, 5.79, 12.002], [0.922, 7.451, 7.534], [6.614, 4.044, 11.2], [7.801, 3.16, 10.524], [9.201, 5.213, 8.182], [2.112, 5.934, 14.765], [5.686, 5.003, 10.245], [3.167, 1.871, 7.633], [7.318, 8.254, 6.299], [9.601, 2.317, 22.773], [8.246, 9.321, 24.233], [2.995, 5.817, 24.243], [8.246, 5.816, 24.235], [9.614, 5.816, 22.766], [6.944, 4.064, 23.872], [9.614, 9.318, 22.764], [6.329, 7.417, 17.813], [1.211, 3.485, 19.348], [1.204, 0.846, 19.181], [1.699, 7.566, 23.873], [6.951, 7.567, 23.864], [4.265, 5.916, 20.642], [8.187, 0.581, 22.283], [5.796, 2.319, 24.301], [0.083, 9.622, 19.107], [2.807, 7.558, 20.26], [2.938, 4.059, 22.292], [1.548, 4.501, 15.088], [1.691, 0.569, 23.88], [9.598, 7.757, 18.655], [9.34, 9.332, 20.676], [9.203, 0.564, 18.635], [1.628, 9.171, 20.315], [6.701, 0.241, 15.932], [0.543, 2.317, 24.302], [5.466, 4.064, 22.488], [2.92, 0.485, 20.14], [8.016, 3.953, 20.194], [4.361, 5.817, 22.77], [0.218, 4.064, 22.49], [5.806, 5.822, 24.293], [5.616, 6.666, 13.659], [3.713, -0.034, 18.338], [2.95, 7.569, 22.289], [5.465, 0.571, 22.488], [4.349, 2.318, 22.78], [9.331, 2.35, 20.601], [7.817, 0.584, 20.078], [2.833, 0.409, 15.382], [5.807, 9.316, 24.294], [1.706, 6.016, 20.068], [5.476, 7.569, 22.476], [4.245, 9.359, 20.594], [6.944, 0.57, 23.872], [3.904, 7.558, 18.54], [4.361, 9.319, 22.772], [8.049, 4.822, 16.714], [2.987, 2.32, 24.261], [8.252, 7.423, 20.179], [8.188, 4.058, 22.284], [5.25, 5.927, 18.817], [0.554, 5.82, 24.297], [3.884, 4.44, 18.51], [2.995, 9.32, 24.244], [3.689, 2.306, 20.56], [0.217, 0.571, 22.489], [2.936, 0.581, 22.294], [2.728, 4.242, 20.167], [4.97, 9.264, 16.418], [1.693, 4.064, 23.879], [8.238, 2.319, 24.252], [9.279, 5.77, 20.702], [0.228, 7.568, 22.48], [6.664, 0.106, 17.945], [8.201, 7.569, 22.279], [5.394, 9.175, 18.635], [-0.101, 2.353, 18.519], [6.9, 9.133, 20.042], [0.553, 9.314, 24.296], [6.83, 2.308, 20.027], [6.284, 4.28, 17.89], [0.444, 6.829, 17.368], [6.912, 5.824, 19.948], [2.945, 9.57, 16.678], [5.932, 7.626, 15.692], [6.525, 8.252, 11.912], [9.347, 6.345, 16.461], [8.924, 3.922, 18.357], [0.592, 2.18, 16.746], [3.666, 0.326, 13.453], [5.062, 4.884, 14.343], [1.435, 7.134, 15.646], [6.479, 5.621, 15.695], [7.888, 2.335, 13.4], [8.535, 0.858, 15.406], [8.726, 3.562, 15.495], [1.064, 8.728, 17.487], [7.188, 8.891, 14.965], [3.872, 3.278, 16.103], [1.991, 2.578, 15.47], [8.177, 8.704, 12.801], [4.991, 2.81, 17.551], [6.229, 2.188, 16.227]]}, "run_times": ["melt and quench of 2 cells with the learned potential PET-MAD, 64 runs (166 atoms): 2,055 to 4,814 s each on 4 vCPUs (AMD EPYC, Intel Xeon).", "r²SCAN relaxation, 128 runs (166 atoms): 116 to 928 s each on 16 vCPUs (AMD EPYC, Intel Xeon).", "HSE06 single point, 4 runs (166 atoms): 445 to 542 s each on 16 vCPUs (AMD EPYC)."]}